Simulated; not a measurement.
{"formula": "CuAu4Zn2Ge", "space_group": "R-3m", "property": "optical response and colour of a metal", "method": {"name": "r²SCAN", "program": "dft", "known_error": "In our tests on 21 metals, its reflectance near 633 nm missed the measured one by 4 percentage points in the median, but by 19 to 28 in copper, TiN and AuAl₂, and in an earlier test by 38 in VN."}, "notes": ["The spectrum is that of independent particles, without local fields or spin–orbit coupling. The free electrons' damping isn't calculated, but taken as 0.1 eV. The transitions between bands are smeared by 0.1 eV, and their lifetimes, which would smooth peaks and dips, are left out.", "A reflectance is a flat surface's at normal incidence, and the colour is that of its mirror reflection in daylight. They and ε are means over polarisations. The film is free-standing and has that mean ε, and the sunlight is AM1.5G. The sphere is far smaller than the wavelength, and a value for a range is a mean over photon energy.", "r²SCAN puts the filled d bands of Au too high, so any transitions from them begin too low, in a true metal by some tenths of an eV.", "The lowest plasmon is taken as the first energy at which ε₁ rises through zero with an ε₂ under 2, or under 5 if that zero is sharp. The strongest peak of energy loss can lie far higher. Over 8 eV ε₁ often grazes zero, so the plasmon can be many eV wide, and another zero could have counted. Its energy hasn't been tested against measurement."], "values": {"unscreened_plasma_energy_of_free_electrons_eV": 7.2, "least_unscreened_plasma_energy_over_polarisations_eV": 7.06, "polarisation_of_plasmon_and_onset": "none, as they are those of the mean ε", "lowest_plasmon_eV": 11.94, "interband_onset_eV": null, "reflectance_percent": {"450 nm": 69, "550 nm": 73, "633 nm": 74, "650 nm": 73}, "permittivity_at_633_nm": {"ε1": -19, "ε2": 24}, "interband_ε2": {"0.5 eV": 59, "0.75 eV": 48, "1 eV": 36, "1.25 eV": 37, "1.5 eV": 34, "2 eV": 23, "3 eV": 9.7, "5 eV": 4.6}, "plasmonic_quality_−ε1/ε2_at_633_nm": 0.78, "colour_CIELAB": {"L*": 88, "a*": 0, "b*": 3, "C*": 4}, "sunlight_absorbed_by_an_opaque_piece_percent": 25, "daylight_through_a_10_nm_film_percent": 19, "width_of_hyperbolic_range_eV": 0.0, "absorption_of_a_small_sphere_in_water_um2_per_um3": {"400 to 700 nm": 13, "700 to 1350 nm": 3.1}, "mean_interband_ε2_from_800_to_2500_nm": 42}, "structure": {"cell": {"a": 4.411, "c": 22.857}, "sites": [["Cu", "3a", 0, 0, 0], ["Au", "6c", 0, 0, 0.1196], ["Au", "6c", 0, 0, 0.3737], ["Zn", "6c", 0, 0, 0.2573], ["Ge", "3b", 0, 0, 0.5]], "relaxed_in": "r²SCAN", "starting_structure": "a calculated one from the Alexandria database"}, "ground_state": {"method": "r²SCAN", "program": "dft", "energy_above_hull_meV_per_atom": 104, "magnetic_order": "none"}, "notes_on_the_results": {"notes": ["The free electrons' plasma energy is 7.20 eV (7.3 across c and 7.1 along c). With the transitions between bands, the lowest plasmon lies at 11.94 eV, where the mean ε₁ rises through zero and ε₂, with the free electrons' part, is 1.7.", "The mean ε₂ of the transitions between bands is already over 1 at 0.3 eV, the lowest energy that is looked at, so no onset is given. A clear window, in which it stays under 1 just above the plasmon, is looked for only where the plasmon lies under 5 eV.", "At 633 nm, depending on the polarisation, it reflects 73% across c and 75% along c, a contrast of 2 points.", "The absorption of a small sphere of it in water has no strong, clear peak between 0.5 and 5 eV, but rises to 104 μm² per μm³ by 5 eV. The sphere's plasmon needs ε₁ near −3.5 and a small ε₂."]}, "run_times": {"this_property": ["r²SCAN single point with independent-particle optics (8 atoms, 500 k-points, 107 bands, k·p interpolation between the k-points): 1.7 min on 4 vCPUs (Intel Xeon)."]}}